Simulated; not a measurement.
{"formula": "C9H8Cl2O", "space_group": "P2_1/c", "property": "relaxed structure and formation energy", "method": {"name": "r²SCAN+rVV10", "program": "dft", "known_error": "On molecular and organic crystals with hydrogen in our tests, none with a Hubbard U, it put 14 formation energies 0.1 eV per atom below their measured enthalpies, and made volumes 5% too small, on average. Its competing phases and elements may have used any of our builds. Put on one zero, their energies agreed within 0.13 meV per atom in nine of ten, but about one magnetic run in fifty ended in another state."}, "notes": ["The hull is built from a list of measured and predicted phases of these elements, in the same method. Most of those were relaxed by a learned potential and then loosely by DFT, which in a few left the potential's cell as it was.", "The formation energy leaves out zero-point energy, which matters with so much hydrogen.", "The cohesive energy is relative to free atoms, and not to free molecules.", "An organic compound can lie far above the hull and still keep, since its bonds change only over high barriers.", "The groups are judged by their atoms' distances, and leave out bonds to metals.", "A label such as C1 counts that element's sites, in the structure's order.", "The formation energy is relative to graphite, H₂ molecules, O₂ molecules and Cl₂ molecules.", "Our list of phases has no other structure of this formula, so none was compared.", "In a crystal of molecules, the gap in r²SCAN+rVV10 was typically 35 to 45% narrower than by G₀W₀ in our tests."], "structure": {"cell": {"a": 6.436, "b": 9.8, "c": 13.99, "beta": 94.14}, "sites": [["C", "4e", 0.0233, -0.0122, 0.1545], ["C", "4e", 0.0748, 0.7474, 0.6136], ["C", "4e", 0.0998, 0.217, 0.34], ["C", "4e", 0.1398, 0.6113, 0.6105], ["C", "4e", 0.148, 0.0469, 0.7964], ["C", "4e", 0.2113, 0.1835, 0.7929], ["C", "4e", 0.3288, 0.5709, 0.5615], ["C", "4e", 0.3905, 0.2289, 0.7417], ["C", "4e", 0.4685, 0.1334, 0.6648], ["H", "4e", 0.0696, 0.094, 0.1507], ["H", "4e", 0.1637, 0.6743, 0.0798], ["H", "4e", 0.1498, 0.1116, 0.3376], ["H", "4e", 0.2335, 0.5334, 0.2634], ["H", "4e", 0.2834, -0.0254, -0.0083], ["H", "4e", 0.4288, 0.6581, 0.5492], ["H", "4e", 0.4183, 0.4938, 0.6031], ["H", "4e", 0.4729, 0.0265, 0.685], ["O", "4e", 0.471, 0.1596, 0.2545], ["Cl", "4e", 0.2786, 0.6772, 0.8657], ["Cl", "4e", 0.2829, 0.1494, 0.5628]], "relaxed_in": "r²SCAN+rVV10", "before_relaxation": {"source": "a measured one from the Crystallography Open Database", "space_group": "P2_1/c", "cell": {"a": 6.65, "b": 9.959, "c": 14.475, "beta": 92.92}, "sites": [["C", "4e", 0.0163, 0.0019, 0.1567], ["C", "4e", 0.0508, 0.7236, 0.6089], ["C", "4e", 0.1142, 0.2406, 0.3439], ["C", "4e", 0.12, 0.5928, 0.6085], ["C", "4e", 0.15, 0.031, 0.7946], ["C", "4e", 0.2161, 0.1632, 0.7934], ["C", "4e", 0.3045, 0.554, 0.5583], ["C", "4e", 0.3918, 0.2071, 0.7428], ["C", "4e", 0.4678, 0.1144, 0.6682], ["H", "4e", 0.0597, 0.0907, 0.1564], ["H", "4e", 0.1177, 0.7111, 0.0762], ["H", "4e", 0.1588, 0.1521, 0.3453], ["H", "4e", 0.2173, 0.535, 0.2629], ["H", "4e", 0.2686, 0.0114, 0.0116], ["H", "4e", 0.359, 0.6321, 0.5299], ["H", "4e", 0.4035, 0.5166, 0.6015], ["H", "4e", 0.4707, 0.022, 0.6915], ["O", "4e", 0.4705, 0.1849, 0.2551], ["Cl", "4e", 0.2895, 0.6589, 0.8633], ["Cl", "4e", 0.2941, 0.1244, 0.5724]]}}, "values": {"formation_energy_eV_per_atom": -0.165, "energy_above_hull_meV_per_atom": 204, "cohesive_energy_eV_per_atom": 4.84, "band_gap_eV": 2.95, "gap_is_direct": false, "least_direct_gap_eV": 3.07, "density_g_per_cm3": 1.53, "volume_Å3_per_atom": 11.0, "magnetic_order": "none", "covalent_groups_of_non_metals_per_formula_unit": {"C9H8Cl2O": 1}, "dimensions_of_bonding": 0, "is_polar": false, "nearest_neighbours_Å": {"C–H": 1.08, "C–O": 1.22, "C–C": 1.38, "C–Cl": 1.76}, "neighbours": {"C1, C2, C3 and C5": "1 H at 1.08 to 1.09 Å and 2 C at 1.38 to 1.40 Å (C–C–C 120 to 121°)", "C4 and C6": "3 C at 1.40 to 1.49 Å", "C7": "3 H at 1.09 Å and 1 C at 1.49 Å", "C8": "1 O at 1.22 Å and 2 C at 1.47 and 1.54 Å", "C9": "1 H at 1.08 Å, 1 C at 1.54 Å and 2 Cl at 1.76 and 1.80 Å", "H1, H2, H3, H4, H5, H6, H7 and H8": "1 C at 1.08 to 1.09 Å", "O": "1 C at 1.22 Å", "Cl1 and Cl2": "1 C at 1.76 to 1.80 Å"}, "lowest_mixture_of_other_formulas": [{"formula": "C", "share_of_atoms": 0.4}, {"formula": "CH4", "space_group": "I-43m", "share_of_atoms": 0.25, "formation_energy_eV_per_atom": -0.258, "structure_is_from": "the Materials Project"}, {"formula": "(H3O)Cl", "space_group": "R3m", "share_of_atoms": 0.25, "formation_energy_eV_per_atom": -0.969, "structure_is_from": "the Materials Project"}, {"formula": "HCl", "space_group": "Cmc2_1", "share_of_atoms": 0.1, "formation_energy_eV_per_atom": -0.632, "structure_is_from": "the Materials Project"}], "energy_above_that_mixture_meV_per_atom": 204}, "measured": ["Measured at an unlisted temperature: a = 6.650 Å, b = 9.959 Å, c = 14.475 Å and β = 92.92° (Wang et al., Acta Crystallographica E, 2011; COD 2228969). The relaxed volume is 8.1% smaller. In the measured cell, the relaxed fractional coordinates put every atom but H within 0.30 Å of its measured place, and every H within 0.59 Å. A measured place of H is often rough, above all where it was found with X-rays, which hardly see H and put it too near the atom that it is bonded to."], "notes_on_the_results": {"notes": ["DFT reaches this structure both by itself and after a learned potential has taken the relaxation's first steps. No distortion of lower symmetry was looked for, except any that an order of spins or orbitals brings, so the crystal may be unstable against one.", "Its volume ends 8% smaller than in the measured structure from which it began. The calculation leaves out thermal and zero-point expansion.", "The strongest bonds, judged by their lengths, form separate C₉H₈OCl₂ groups, and the shortest contact between those is H–O at 2.03 Å. Between atoms other than H it is C–O at 3.10 Å.", "No moments survive from a start with parallel spins.", "The band gap is indirect, from Γ to the zone-boundary point k = (0.5, 0, 0). The least direct gap lies at Γ. Here k is in the reciprocal axes of the conventional cell."]}, "run_times": {"relaxation_and_ground_state": ["The learned potential PET-MAD, first guess at the structure, which DFT may not use (80 atoms): 50 s on 4 vCPUs (AMD EPYC).", "r²SCAN+rVV10 single point, 2 runs (80 atoms, 12 k-points, spin-polarised): 24 to 34 s each on 16 vCPUs (Intel Xeon).", "r²SCAN+rVV10 relaxation, 3 runs (80 atoms): from 14 s (48 k-points, 2 steps) to 51 s (12 k-points, 16 steps) on 16 vCPUs, summing to 83 s.", "r²SCAN+rVV10 single point with band energies, 3 runs (80 atoms, 12 k-points): from 8 s (bands at 10 k-points) to 21 s (bands at 20 k-points) on 16 vCPUs, summing to 44 s.", "Together these used 53 vCPU-minutes."]}}